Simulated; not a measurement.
{"step": "CHC(CH)N* → CHCCH* + N*", "face": "Mo(111)", "about": "Part of a network of reactions for the thermal atomic layer deposition of Mo on itself. The slab was cut from the crystal at rev-vdW-DF2's lattice (a = 3.149 Å), and is 9.7 Å thick, with its lowest 50% of atoms held. In rev-vdW-DF2 its surface energy is 8% above that of the lowest face that was tried, (110). In rev-vdW-DF2's tests of this slab with Cl, CO and an adatom, a finer k-mesh than the energies' moved an energy of adsorption by up to 0.03 eV (1.5%), a wider cell (where the site was the same) by 0.010 eV (0.6%), and more held layers by 0.06 eV (3.7%), where the percentages are of those energies' mean size.", "method": "Plane-wave PAW DFT in our DFT code. rev-vdW-DF2 made the structures and vibrations, from starts that learned potentials proposed, and r²SCAN+rVV10, optB88-vdW and RPBE are single points on those structures. optB88-vdW is close kin to rev-vdW-DF2, so their agreement shows little, and RPBE has no dispersion, so it binds large fragments too weakly. A star marks what is adsorbed. Each fragment is alone in its cell on a clean face, where a film that grows is crowded and rough. Energies are electronic, with no zero-point energy unless they say so. The slab is Mo84, with its lowest 42 atoms held, in a cell of 1.20 nm² by 25 Å, with a dipole correction. Its k-mesh is 2×2 shifted for structures and 3×3 shifted for energies, which are extrapolated from a Gaussian smearing of 0.2 eV. Each energy had a search for lower electronic states. rev-vdW-DF2's also tested for a magnet, and the other methods have spin only where it found one. Wavenumbers are with the slab held still, so by the reduced mass the stretch of a bond to one of its atoms is too low, by up to about half where that atom is much the lighter. Reactants and products are each at their lowest found, and apart, from runs that aren't among those timed here. Atoms count as bonded within 1.22 times the sum of their covalent radii plus 0.1 Å, and hollows of different stacking aren't told apart.", "search": "The learned potential PET-MAD began 18 scans and 40 guesses with the bonds half made, and refined the lowest, which it also tried at 24 other places. Another learned potential climbed from 32 copies of the lowest tops. DFT tried 1 of the lowest paths, and a lower one may exist. Moves between sites and conformers are taken to be faster than the step. One calculator jumped between all these structures, which is the likely cause of any warning on its trajectory's energy.", "known_errors": ["Against 15 barriers of small molecules on Ru, Rh, Ir and NiAl, derived from measurements (three are those of functionals that match molecular beams, one of them RPBE), the mean absolute error was 0.41 eV (46% of the mean size) in rev-vdW-DF2, 0.50 (55%) in r²SCAN+rVV10, 0.35 (39%) in optB88-vdW and 0.16 (18%) in RPBE. On average rev-vdW-DF2 put the 7 from the gas 0.56 eV (77%) too low, the 5 splittings on the surface 0.29 eV (31%) too low and the 3 recombinations 0.28 eV (22%) too high. In rev-vdW-DF2, 29 differences between them of over 0.2 eV (0.87 on average) were 58% off, and 86% had the right sign. So rev-vdW-DF2 missed our pass mark (0.2 eV and 25%, with differences under 50% off and 85% right in sign). RPBE met it. Trends between faces are barely tested. No measured case had a halogen, a precursor or a large ligand, or was on Mo or a silicide.", "A random 162 steps were searched again on PET-MAD alone, about three times as hard and from another seed. In rev-vdW-DF2 its top was over 0.1 eV lower (about 14% of a typical barrier) in 24, and that much higher in 11. Only 10 of the lower ones were converged saddles that lead to the products, and those were at most 0.5 eV lower.", "As a test of the program alone, VASP made r²SCAN+rVV10 single points on the same structures for 1099 steps of smaller fragments without spin. Its barriers differed from our DFT code's by a mean 0.004 eV (0.6% of their mean size), and by at most 0.03."], "outcome": "The top is a saddle that was converged on DFT's forces, with a negative curvature along its mode. DFT relaxations from its two sides gave the structures before and after it. Those could stop at 0.05 eV/Å, so either may be a shelf and no true minimum.", "top_above_the_reactants_eV": {"rev-vdW-DF2": 0.7, "r²SCAN+rVV10": 0.76, "optB88-vdW": 0.68, "RPBE": 0.67, "range": "0.09 eV, 13% of their mean size (0.08 eV without RPBE)"}, "reaction_energy_eV": {"rev-vdW-DF2": -0.63, "r²SCAN+rVV10": -0.6, "optB88-vdW": -0.62, "RPBE": -0.65, "range": "0.05 eV, 8% of their mean size (0.03 eV without RPBE)", "signs": "agree"}, "rates": {"about": "By transition-state theory, at kT/h over the highest in free energy of the top and the two sides, with no tunnelling, diffusion or count of equivalent paths. Where two fragments meet, a constant is per site, and is to be multiplied by both coverages. The adsorbate's atoms vibrate harmonically on a rigid slab, with imaginary modes and those under 50 cm⁻¹ raised to that, which understates the entropy of what is loosely bound.", "°C": [200, 300, 400], "forward": {"rev-vdW-DF2_zero_point_change_to_the_top_eV": -0.07, "rev-vdW-DF2_prefactor_over_the_top_at_300_°C_per_s": "1.5e+13", "log10_rate_constant_per_s": {"rev-vdW-DF2": [6.4, 7.6, 8.5], "r²SCAN+rVV10": [5.7, 7.1, 8.0], "optB88-vdW": [6.6, 7.8, 8.7], "RPBE": [6.6, 7.8, 8.7], "range": [0.9, 0.7, 0.7], "range_without_RPBE": [0.9, 0.7, 0.7]}}, "backward": {"rev-vdW-DF2_zero_point_change_to_the_top_eV": -0.03, "rev-vdW-DF2_prefactor_over_the_top_at_300_°C_per_s": "9.8e+12", "log10_rate_constant_per_s": {"rev-vdW-DF2": [-0.9, 1.6, 3.3], "r²SCAN+rVV10": [-1.2, 1.3, 3.1], "optB88-vdW": [-0.5, 1.9, 3.6], "RPBE": [-0.8, 1.7, 3.4], "range": [0.7, 0.6, 0.5], "range_without_RPBE": [0.7, 0.6, 0.5]}}}, "in_rev-vdW-DF2": {"apart": {"CHC(CH)N*": "C to 3 Mo (×2); C to 2 Mo; N to 4 Mo", "CHCCH*": "C to 3 Mo (×2); C to 4 Mo", "N*": "N to 4 Mo"}, "along_the_path": {"before": {"eV_against_the_top_on_the_structures_mesh": -0.7, "parting_C3–N6_Å": 1.42, "bonded": "C to 3 Mo (×2); C to 2 Mo; N to 4 Mo"}, "top": {"eV_against_the_top_on_the_structures_mesh": 0.0, "parting_C3–N6_Å": 1.97, "bonded": "C to 3 Mo (×2); C to 1 Mo; N to 4 Mo"}, "after": {"eV_against_the_top_on_the_structures_mesh": -0.19, "parting_C3–N6_Å": 2.52, "bonded": "C to 3 Mo (×2); C to 1 Mo; N to 4 Mo"}}, "at_the_top": {"bonds_to_the_slab_Å": {"C1–Mo(s)": [2.24, 2.39, 2.47], "C3–Mo(s)": [2.11], "C4–Mo(s)": [2.24, 2.38, 2.47], "N6–Mo(s)": [1.98, 2.08, 2.09, 2.15]}, "own_bonds_Å": {"C1–H2": 1.1, "C1–C3": 1.39, "C3–C4": 1.39, "C4–H5": 1.1}, "bader_charge_e": -2.37, "bader_charges_e": {"C1": -0.48, "H2": 0.05, "C3": -0.28, "C4": -0.48, "H5": 0.05, "N6": -1.23}, "work_function_eV": {"clean": 4.27, "with_it": 4.08}, "d_band_centre_of_the_bonded_atoms_when_clean_eV": -0.17, "largest_move_of_a_slab_atom_Å": 0.26, "wavenumbers_cm-1": "344i 249 256 272 307 362 429 473 509 581 636 690 903 959 1024 1423 2971 2974", "structure_Å": "C1 0.00 0.00 1.32; H2 0.34 0.38 2.30; C3 -0.52 -1.29 1.21; C4 -0.51 -2.68 1.32; H5 -0.33 -3.16 2.30; N6 -2.23 -0.97 0.29; Mo(s) 0.60 0.84 -0.66; Mo(s) 1.27 -1.63 0.12; Mo(s) -1.86 1.08 0.12; Mo(s) -0.27 -3.69 -0.66; Mo(s) -2.64 -3.00 0.11; Mo(s) -1.12 -1.18 -1.54; Mo(s) -3.88 -0.65 -0.76"}}, "run_times": ["a search for a fragment's poses with the learned potential PET-MAD (90 atoms): 555 s on 16 vCPUs (Intel Xeon).", "a search for a step's saddles with the learned potential PET-MAD (90 atoms): 423 s on 16 vCPUs (AMD EPYC).", "rev-vdW-DF2 search for a saddle and its ends in our DFT code, with the learned potential PET-MAD choosing the steps (90 atoms): 1,184 s on 16 vCPUs (Intel Xeon).", "rev-vdW-DF2 relaxation of a slab in our DFT code (84 atoms): 71 s on 16 vCPUs (Intel Xeon).", "rev-vdW-DF2 single point on a slab in our DFT code, with a search for lower electronic states, 3 runs (84 to 90 atoms): 55 to 1,097 s each on 16 vCPUs (AMD EPYC, Intel Xeon).", "r²SCAN+rVV10 single point on a slab in our DFT code, with a search for lower electronic states, 2 runs (84 to 90 atoms): 183 to 233 s each on 16 vCPUs (AMD EPYC).", "optB88-vdW single point on a slab in our DFT code, with a search for lower electronic states, 2 runs (84 to 90 atoms): 81 to 308 s each on 16 vCPUs (Intel Xeon).", "RPBE single point on a slab in our DFT code, with a search for lower electronic states, 2 runs (84 to 90 atoms): 99 to 168 s each on 16 vCPUs (AMD EPYC, Intel Xeon).", "searches for saddles and their ends with a learned potential, and not DFT (90 atoms): 17 s on one shared H100.", "rev-vdW-DF2 force constants of an adsorbate by finite differences in our DFT code (90 atoms): 861 s on 16 vCPUs (AMD EPYC)."]}